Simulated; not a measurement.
{"material": "amorphous Si₅₆Al₃₆Ba₈ oxynitride with 7% N", "family": "silicate glasses and oxynitrides", "design": {"base": "Si", "second": "Al", "second_percent": 36, "third": "Ba", "third_percent": 8, "fourth": null, "fourth_percent": 0, "nitrogen": 7}, "nominal_atomic_percent": {"Al": 13.43, "Ba": 2.98, "N": 4.39, "O": 58.31, "Si": 20.89}, "method": "One cell of this glass, which learned potentials quenched from the melt and DFT then relaxed. One cell's values scatter about the glass's. Springs kept the hot anions from pairing. So fast a quench leaves more disorder than a real glass has, and the composition may really crystallise or unmix. VASP then calculated the cells in r²SCAN+rVV10 at one k-point, without spin. A cell counts as relaxed if no force is over 0.15 eV/Å. A learned potential proposes how the ions follow a strain or a field, and directions in which it slides are pinned. That can leave one cell's modulus a fifth too high. The moduli are Voigt's averages, an upper bound. Neighbours are counted within 1.32 times the cation's usual distance to its three nearest anions, and their means are over the cations. The mean bond length averages each kind of bond's median. The formation energy is from the elements' crystals and molecules, whose runs had their own cutoff and k-meshes, with no correction. The electrons' responses are plain r²SCAN's. The spectrum is of independent electrons on a finer mesh, with the empty bands raised by HSE06's shift. Tauc's line is fitted where α is 30,000 to 200,000 per cm, and no gap is given where it ends well below the cells' lowest transitions. The index is at 633 nm, from ε∞ in a finite field, with that spectrum's dispersion.", "check_against_measurements": {"summary": "Against measurements on dense films and bulk glasses of oxides and oxynitrides, this method's mean error, and its root-mean-square error in a change, were: density 1% low and 5% (45 cases); Young's modulus 18% low and 21% (29 cases); index 1% high and 3% (34 cases); dielectric constant κ 3% low and 37% (76 cases); Tauc gap 13% low and 23% (31 cases, and 1 with no value). Over amorphous materials of all sorts, they were 1% high and 2% for 50 bond lengths, and 1% high and 13% for 53 coordination numbers. No formation energy or thermal conductivity was compared.", "properties": {"density": {"bar": "met", "least_change_taken_as_resolved": "12%"}, "Young's modulus": {"bar": "missed, with an error in a change of 21% (23% among films), against a bar of 11% and 64% for predicting no change", "least_change_taken_as_resolved": "26%"}, "refractive index": {"bar": "missed, with an error in a change of 4.1% among films, against a bar of 3.5% and 19% for predicting no change", "least_change_taken_as_resolved": "7%"}, "dielectric constant κ": {"bar": "missed, with an error in a change of 37% (45% among films), against a bar of 15% and 90% for predicting no change", "least_change_taken_as_resolved": "45%"}, "Tauc gap": {"bar": "missed, with an error in a change of 23%, against a bar of 9% and 39% for predicting no change", "least_change_taken_as_resolved": "26%"}, "mean bond length": {"bar": "missed, with an error in a change of 2.7% among films, against a bar of 2% and 22% for predicting no change", "least_change_taken_as_resolved": "4%"}, "mean coordination number": {"bar": "missed, with an error in a change of 13% (15% among films), against a bar of 10% and 69% for predicting no change", "least_change_taken_as_resolved": "17%"}}}, "atoms_in_the_cell": {"Al": 14, "Ba": 3, "N": 4, "O": 60, "Si": 21}, "density_g_per_cm3": 2.792, "youngs_modulus_gpa": 91.506, "mean_coordination": 4.342, "mean_bond_length_angstrom": 1.851, "formation_energy_ev_per_atom": -2.933, "static_dielectric_constant": 6.07, "refractive_index": 1.576, "tauc_gap_ev": 6.008, "bulk_modulus_gpa": 64.107, "shear_modulus_gpa": 36.251, "electronic_dielectric_constant": 2.449, "hse06_gap_between_levels_at_gamma_ev": 4.318, "failures": [], "structure_from_the_learned_potential": {"cubic_cell_side_angstrom": 11.309, "positions_angstrom": {"Al": [[1.59, 10.697, 10.395], [3.681, 0.212, 8.112], [3.887, 6.347, 1.083], [7.318, 8.72, 5.321], [7.09, 9.414, 10.838], [9.069, 10.512, 1.447], [9.1, 4.073, 4.504], [8.784, 0.41, 8.772], [2.48, 9.306, 6.036], [4.54, 1.658, 5.486], [8.799, 9.113, 8.149], [2.089, 2.075, 9.978], [3.168, 8.326, 8.379], [11.303, 3.727, 2.053]], "Ba": [[5.263, 5.121, 4.318], [9.239, 5.827, 7.354], [8.105, 3.117, 1.302]], "N": [[6.207, 2.308, 5.77], [0.518, 5.441, 1.921], [2.88, 10.579, 0.377], [5.23, 0.72, 0.818]], "O": [[0.553, 0.961, 7.062], [5.572, 8.781, 5.226], [9.682, 1.392, 9.88], [2.784, 8.943, 9.9], [4.951, 0.851, 9.146], [3.745, 2.682, 4.272], [4.791, 4.673, 9.493], [1.727, 1.119, 4.68], [7.385, 3.456, 3.708], [10.496, 10.994, 5.234], [7.881, 10.189, 9.302], [1.213, 7.604, 2.729], [2.279, 0.502, 9.117], [3.157, 9.457, 4.496], [5.528, 5.773, 1.065], [3.486, 1.932, 11.11], [9.895, 3.539, 3.037], [6.624, 1.071, 3.047], [11.139, 7.576, 0.253], [3.891, 8.032, 0.845], [3.305, 5.876, 2.662], [3.242, 1.419, 6.804], [9.186, 9.312, 0.175], [10.688, 3.073, 0.475], [7.258, 5.067, 10.57], [9.872, 10.587, 7.762], [6.894, 3.853, 8.19], [5.241, 10.131, 2.851], [8.105, 8.131, 6.874], [3.0, 0.998, 2.441], [3.003, 6.329, 8.713], [9.903, 7.418, 2.593], [7.591, 7.967, 3.74], [9.856, 0.681, 1.031], [7.923, 10.333, 5.432], [8.619, 1.354, 4.603], [2.725, 7.687, 6.782], [0.849, 1.168, 10.904], [10.579, 4.631, 5.476], [5.319, 9.604, 10.567], [8.438, 3.644, 6.2], [2.324, 3.679, 9.347], [6.159, 2.716, 10.532], [2.946, 5.494, 11.209], [0.91, 9.687, 6.665], [3.543, 9.87, 7.488], [7.945, 6.029, 1.723], [1.63, 5.464, 4.508], [7.282, 10.521, 1.099], [7.887, 1.466, 7.783], [0.12, 9.849, 10.216], [1.153, 5.615, 6.995], [3.855, 5.231, 6.388], [9.162, 10.428, 3.121], [8.534, 5.747, 4.33], [9.762, 8.063, 9.214], [1.457, 3.268, 6.103], [4.826, 0.023, 5.131], [7.089, 7.668, 11.051], [1.423, 3.008, 2.777]], "Si": [[1.685, 1.701, 6.181], [6.274, 4.114, 9.659], [0.824, 4.69, 5.668], [11.12, 10.849, 6.684], [7.146, 1.987, 4.333], [11.258, 7.034, 1.791], [7.351, 2.746, 6.992], [3.526, 0.639, 1.01], [2.432, 2.052, 3.516], [4.716, 9.896, 4.426], [8.5, 6.81, 3.121], [6.927, 6.26, 0.448], [6.106, 11.212, 2.031], [1.725, 6.034, 2.982], [3.217, 4.981, 9.758], [9.03, 11.073, 4.562], [5.093, 1.493, 10.604], [2.724, 6.05, 7.057], [3.854, 9.263, 11.174], [10.581, 1.56, 11.212], [10.409, 8.667, 10.606]]}}, "structure_relaxed_by_dft": {"cubic_cell_side_angstrom": 11.252, "positions_angstrom": {"Al": [[1.604, 10.597, 10.321], [3.69, 0.19, 8.062], [3.88, 6.283, 1.081], [7.264, 8.653, 5.288], [7.053, 9.374, 10.778], [9.028, 10.438, 1.439], [9.055, 4.083, 4.491], [8.734, 0.41, 8.744], [2.468, 9.25, 6.017], [4.515, 1.642, 5.465], [8.72, 9.062, 8.085], [2.073, 2.049, 9.895], [3.165, 8.263, 8.352], [11.243, 3.712, 2.064]], "Ba": [[5.285, 5.173, 4.313], [9.23, 5.761, 7.442], [8.058, 3.092, 1.3]], "N": [[6.176, 2.278, 5.749], [0.502, 5.43, 1.942], [2.858, 10.52, 0.4], [5.206, 0.723, 0.812]], "O": [[0.52, 0.996, 7.048], [5.515, 8.689, 5.191], [9.62, 1.406, 9.845], [2.734, 8.917, 9.851], [4.957, 0.858, 9.071], [3.744, 2.682, 4.261], [4.764, 4.636, 9.459], [1.727, 1.101, 4.67], [7.334, 3.458, 3.688], [10.446, 10.919, 5.222], [7.818, 10.14, 9.25], [1.24, 7.607, 2.666], [2.287, 0.468, 9.062], [3.109, 9.371, 4.453], [5.523, 5.71, 1.054], [3.475, 1.929, 11.027], [9.843, 3.5, 3.043], [6.582, 1.064, 3.038], [11.072, 7.501, 0.207], [3.888, 7.962, 0.825], [3.3, 5.84, 2.666], [3.226, 1.417, 6.785], [9.122, 9.246, 0.161], [10.641, 3.066, 0.485], [7.251, 5.045, 10.49], [9.805, 10.532, 7.737], [6.862, 3.854, 8.132], [5.206, 10.06, 2.823], [8.033, 8.05, 6.834], [2.976, 1.037, 2.412], [3.013, 6.317, 8.693], [9.868, 7.444, 2.572], [7.519, 7.95, 3.678], [9.825, 0.661, 1.04], [7.859, 10.272, 5.414], [8.583, 1.35, 4.585], [2.695, 7.636, 6.75], [0.855, 1.155, 10.844], [10.518, 4.644, 5.464], [5.282, 9.567, 10.499], [8.397, 3.641, 6.158], [2.287, 3.659, 9.272], [6.167, 2.693, 10.474], [2.913, 5.432, 11.178], [0.925, 9.661, 6.688], [3.558, 9.791, 7.451], [7.953, 6.019, 1.675], [1.618, 5.532, 4.528], [7.248, 10.468, 1.077], [7.864, 1.471, 7.747], [0.105, 9.802, 10.153], [1.147, 5.569, 7.018], [3.867, 5.191, 6.389], [9.107, 10.363, 3.112], [8.49, 5.745, 4.284], [9.694, 8.01, 9.137], [1.465, 3.271, 6.047], [4.766, 0.0, 5.101], [7.032, 7.626, 10.945], [1.412, 3.037, 2.818]], "Si": [[1.676, 1.704, 6.165], [6.251, 4.09, 9.602], [0.818, 4.697, 5.653], [11.061, 10.807, 6.681], [7.109, 1.985, 4.317], [11.213, 7.021, 1.765], [7.317, 2.738, 6.95], [3.504, 0.648, 0.996], [2.424, 2.059, 3.518], [4.667, 9.817, 4.389], [8.466, 6.808, 3.08], [6.909, 6.227, 0.421], [6.074, 11.152, 2.018], [1.723, 6.037, 2.978], [3.189, 4.945, 9.715], [8.98, 11.011, 4.552], [5.087, 1.479, 10.541], [2.72, 6.011, 7.037], [3.825, 9.215, 11.125], [10.543, 1.55, 11.167], [10.345, 8.614, 10.524]]}}, "run_times": ["melt and quench on the learned potential PET-MAD-S 1.6 (with VASP's single points, to correct its pressure), 6 runs (99 to 102 atoms): 7,071 to 8,242 s each on 4 vCPUs (AMD EPYC).", "r²SCAN+rVV10 relaxation in VASP, 6 runs (99 to 102 atoms): 529 to 771 s each on 16 vCPUs (AMD EPYC, Intel Xeon).", "r²SCAN response to a field in VASP, 4 runs (99 to 102 atoms): 1,437 to 3,379 s each on 16 vCPUs (AMD EPYC).", "r²SCAN+rVV10 force constants in VASP, 4 runs (99 to 102 atoms): 777 to 929 s each on 16 vCPUs (AMD EPYC).", "r²SCAN+rVV10 elastic constants in VASP, 6 runs (99 to 102 atoms): 677 to 1,478 s each on 16 vCPUs (AMD EPYC, Intel Xeon).", "HSE06 levels in VASP, 4 runs (99 to 102 atoms): 150 to 272 s each on 16 vCPUs (AMD EPYC, Intel Xeon).", "r²SCAN optical spectrum in VASP, 4 runs (99 to 102 atoms): 458 to 733 s each on 16 vCPUs (AMD EPYC, Intel Xeon)."]}